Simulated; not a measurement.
{"formula": "ScRu3Ga4", "space_group": "Pmma", "property": "electric field gradients and quadrupole couplings", "method": {"name": "r²SCAN", "program": "dft", "known_error": "In our tests on 74 crystals, 83 quadrupole couplings of various elements lay typically 10% from the measured ones, and within 25% four times in five, though small ones can be far off."}, "notes": ["The gradients are for atoms at rest. Vzz is the tensor's principal value of largest size. A coupling is the size of eQVzz/h, for the isotope's tabulated quadrupole moment Q (Stone, IAEA, INDC(NDS)-0833, 2021). A site's number counts its element's sites in the structure's order."], "caution": "Some of these results are doubtful; see the notes after them.", "structure": {"cell": {"a": 8.606, "b": 6.25, "c": 4.334}, "sites": [["Sc", "2a", 0, 0, 0], ["Ru", "2b", 0, 0.5, 0], ["Ru", "2e", 0.25, 0, 0.459], ["Ru", "2f", 0.25, 0.5, 0.504], ["Ga", "4h", 0, 0.275, 0.5], ["Ga", "4k", 0.25, 0.2765, 0.9982]], "relaxed_in": "r²SCAN", "starting_structure": "a calculated one from the Alexandria database"}, "values": {"sites": {"Sc": {"Vzz_1e21_V_per_m2": 2.03, "asymmetry": 0.65, "isotope": "45Sc", "quadrupole_coupling_size_MHz": 10.8, "highest_NQR_line_MHz": 2.21}, "Ru1": {"Vzz_1e21_V_per_m2": -2.32, "asymmetry": 0.36, "isotope": "101Ru", "quadrupole_coupling_size_MHz": 25.8, "highest_NQR_line_MHz": 7.56}, "Ru2": {"Vzz_1e21_V_per_m2": -0.91, "asymmetry": 0.72, "isotope": "101Ru", "quadrupole_coupling_size_MHz": 10.1, "highest_NQR_line_MHz": 2.8}, "Ru3": {"Vzz_1e21_V_per_m2": 1.77, "asymmetry": 0.39, "isotope": "101Ru", "quadrupole_coupling_size_MHz": 19.7, "highest_NQR_line_MHz": 5.73}, "Ga1": {"Vzz_1e21_V_per_m2": -0.45, "asymmetry": 0.12, "Vzz_axis": "at 63° to its shortest bond (to Ru)", "isotope": "69Ga", "quadrupole_coupling_size_MHz": 1.85, "highest_NQR_line_MHz": 0.925}, "Ga2": {"Vzz_1e21_V_per_m2": 3.03, "asymmetry": 0.63, "Vzz_axis": "towards a neighbouring Ru", "isotope": "69Ga", "quadrupole_coupling_size_MHz": 12.5, "highest_NQR_line_MHz": 6.67}}}, "ground_state": {"method": "r²SCAN", "program": "dft", "energy_above_hull_meV_per_atom": 87, "magnetic_order": "none"}, "notes_on_the_results": {"notes": ["By Löwdin's projections, Ga1's p orbital along the axis of Vzz holds 0.74 electrons, and the two across it 0.74 each on average; Ga2's p orbital along the axis of Vzz holds 0.73 electrons, and the two across it 0.75 each on average. These counts move charge from anions to cations, so they compare only between sites with like neighbours, and to about 0.03 electron. In our tests an imbalance of under 0.2 electron followed the gradient poorly.", "At Sc, Ru1, Ru2 and Ru3, a coarser mesh of k-points may change the gradient by up to a quarter, or by 0.04 × 10²¹ V/m² where it is small."]}, "run_times": {"this_property": ["r²SCAN single point with electric field gradients, 2 runs (16 atoms): 12 s (360 k-points) and 22 s (864 k-points) on 16 vCPUs (Intel Xeon).", "r²SCAN single point (16 atoms, 360 k-points): 32 s on 16 vCPUs (Intel Xeon).", "Together these used 18 vCPU-minutes."]}}